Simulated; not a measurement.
{"formula": "Sr2DyCu2GaO7", "space_group": "Ima2", "property": "surface energy and band edges", "of": {"face": "(3 0 1)", "terminations": ["Cu (out of CuGa), with SrO2 at 1.01 Å, Dy (out of DyO) at 1.26 Å, 3 O (out of SrO3) at 1.51 Å and CuGa at 2.18 Å beneath it as cut", "Sr (out of SrO3), with O (out of DyO) at 0.23 Å, O at 0.83 Å, Cu at 1.13 Å, Ga (out of CuGa) at 1.48 Å, SrO3 at 2.16 Å and DyO at 2.41 Å beneath it as cut"]}, "method": {"name": "r²SCAN on a slab", "program": "our DFT code"}, "notes": ["The cut isn't flat, but goes round some atoms.", "The cut breaks 15.7 Sr–O (2.62 to 2.87 Å), 6.5 Cu–O (1.92 to 2.42 Å), 5.2 Dy–O (2.36 to 2.43 Å) and 1.3 Ga–O (1.90 Å) bonds per nm², for the two new faces together.", "The slab's two sides differ, so its energy and stress are their means, and any pair of numbers is in the order of the terminations.", "The slab is bare and stoichiometric. A learned potential (PET-OMat) chose its cut.", "The remaining notes are on the crystal's structure and ground state.", "Dy is calculated as trivalent, with its 4f electrons held in the core, so their moment and levels are left out. Its PAW file is pslibrary's, regenerated with an added f projector that was set by agreement with VASP.", "A non-collinear magnetic order, of which none was calculated, may be lower.", "r²SCAN can choose the wrong magnetic order, or give one to a crystal that really has none."], "caution": "Some of these results are doubtful; see the notes after them.", "structure": {"cell": {"a": 22.895, "b": 5.457, "c": 5.366}, "sites": [["Sr", "8c", 0.1507, 0.0151, 0], ["Dy", "4a", 0, 0, 0.0025], ["Cu", "8c", 0.0709, 0.5007, 0.0029], ["Ga", "4b", 0.25, 0.5699, 0.9598], ["O", "4b", 0.25, 0.6165, 0.6093], ["O", "8c", 0.0618, 0.2462, 0.2494], ["O", "8c", 0.0641, 0.753, 0.7561], ["O", "8c", 0.176, 0.0411, 0.5239]], "relaxed_in": "r²SCAN", "starting_structure": "a calculated one from the Materials Project", "slab": {"atoms": 130, "thickness_A": 21.9, "surface_cell": {"a": 5.46, "b": 14.26, "gamma": 101.0}}}, "values": {"mean_surface_energy_J_per_m2": null, "ionisation_energy_eV": null, "electron_affinity_eV": null}, "ground_state": {"method": "r²SCAN", "program": "our DFT code", "energy_above_hull_meV_per_atom": 0, "magnetic_order_without_4f_moments": "antiferromagnetic"}, "notes_on_the_results": {"notes": ["As cut, the slab has an electric field inside, from a polar cut or from charge that passes between its sides, and it wasn't relaxed. Another termination of this face needn't have one. Such a field tilts a slab's levels, and makes its energy depend on its thickness. So its figures are unreliable, and none is given as a value.", "The remaining notes are on the crystal's structure and ground state.", "Without a U, the gap in r²SCAN of a compound with moments on an open d shell can be several times too narrow."], "on_the_method": {"known_error": "None applies, since it gives no value."}}, "run_times": {"this_property": ["The learned potential PET-OMat, first guess at the structure, which DFT may not use (26 atoms): 9 s on 4 vCPUs (AMD EPYC).", "The learned potential PET-OMat, screening and relaxations of candidate slabs, 7 runs: from 64 s (at most 96 atoms, 1 face) to 6.4 min (at most 200 atoms, 8 faces) on 16 vCPUs, summing to 18 min.", "Our DFT code, r²SCAN single point, 31 runs (spin-polarised): from 67 s (78 atoms, 8 k-points, cell with vacuum) to 45 min (104 atoms, 32 k-points, cell with vacuum) on 16 vCPUs, summing to 5.5 h.", "Our DFT code, r²SCAN single point, 9 runs (spin-polarised, cell with vacuum): from 11 min to 36 min (both of those: 130 atoms, 44 k-points) on 32 vCPUs, summing to 3.2 h.", "Our DFT code, r²SCAN relaxation in a fixed cell, 8 runs (spin-polarised, cell with vacuum): from 2.3 min (78 atoms, 10 k-points, 7 steps) to 18 min (104 atoms, 15 k-points, 5 steps) on 16 vCPUs, summing to 73 min.", "Our DFT code, r²SCAN relaxation in a fixed cell, 4 runs (spin-polarised, cell with vacuum): from 23 min (130 atoms, 21 k-points, 8 steps) to 32 min (156 atoms, 15 k-points, 6 steps) on 32 vCPUs (Intel Xeon), summing to 1.8 h.", "Our DFT code, HSE06 single point with band energies (26 atoms, 25 k-points, bands at 5 k-points, spin-polarised): 24 min on 16 vCPUs (AMD EPYC).", "Our DFT code, r²SCAN single point with band energies (26 atoms, 25 k-points, bands at 1 k-point, spin-polarised): 82 s on 4 vCPUs (Intel Xeon).", "Our DFT code, r²SCAN single point with band energies (156 atoms, 32 k-points, bands at 17 k-points, spin-polarised, cell with vacuum): 37 min on 32 vCPUs (Intel Xeon).", "Our DFT code, r²SCAN single point with band energies (26 atoms, 64 k-points, bands at 1 k-point, spin-polarised): 40 s on 16 vCPUs (Intel Xeon).", "Our DFT code, HSE06 single point, with its SCF unconverged, 4 runs (78 atoms, 8 k-points, spin-polarised, cell with vacuum): 36 min to 1.8 h each on 32 vCPUs (Intel Xeon), summing to 4.3 h.", "Our DFT code, HSE06 single point, unfinished (78 atoms, 8 k-points, spin-polarised, cell with vacuum): 5.0 h on 32 vCPUs (Intel Xeon).", "Our DFT code, HSE06 single point, out of memory (104 atoms, 6 k-points, spin-polarised, cell with vacuum): 64 s on 16 vCPUs (Intel Xeon).", "Together these used 596 vCPU-hours.", "These runs were for 8 cuts of its faces together."]}}